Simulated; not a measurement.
{"formula": "Y6MnSb2", "space_group": "P-62m", "property": "orbital make-up of the electronic states", "method": {"name": "r²SCAN+rVV10, with Löwdin's projections of the states", "program": "our DFT code", "known_error": "In our tests on 61 crystals, our DFT code and VASP agreed within 0.05 eV on a centre and 1 point on a share nine times in ten, but another choice of orbitals often changes a share by 10 to 60% of itself, and typically moves a centre by 0.1 eV, or by 0.3 for an early metal's d and 0.7 for a metal's p."}, "notes": ["Our DFT code projects the states on free atoms' orbitals, made orthogonal by Löwdin's method, and our own script averages over energy, so counts and shares are approximate.", "A shell's centre is the mean energy of the middle 80% of its filled states, over all its element's atoms, and its marks are the means around their 10% and 90% points. Its count includes its share of the bonds, so a formally empty shell has one too.", "Energies are from the Fermi level, and states are counted down to −12 eV, or −17 for Y 4d, Sb 5s and Sb 5p. A shell may have gaps between its marks, so its centre is a mean and needn't be a level. Weight in a distant band can pull a mark far out, and the centre too.", "Densities of states are of both spins, and are converged to about 5%, except beside narrow peaks and in dips. Those at the Fermi level are averaged over about 0.1 eV, so beside a steep edge they take in its tail.", "The rest of the states lies in shells that aren't named, such as most elements' outer s, or in no orbital, as between the atoms. Most metals' empty p shells aren't projected on, so their neighbours' counts and shares take in part of that weight.", "The d shell of Y is wide enough to take in part of the neighbours' states, so its weight in the filled states and at the Fermi level can be too high.", "These states are calculated without spin–orbit coupling, which would split Sb 5p.", "The remaining notes are on the crystal's structure and ground state.", "r²SCAN+rVV10 can give a metal moments that are too large, or that the real one lacks, and can choose the wrong order."], "values": {"filled_shells": {"Y 4d": {"electrons_per_atom": 2.1, "centre_eV": -1.73, "lower_mark_eV": -4.6, "upper_mark_eV": -0.4}, "Mn 3d": {"electrons_per_atom": 5.5, "centre_eV": -3.15, "lower_mark_eV": -3.4, "upper_mark_eV": -1.4}, "Sb 5s": {"electrons_per_atom": 1.5, "centre_eV": -9.99, "lower_mark_eV": -10.3, "upper_mark_eV": -9.0}, "Sb 5p": {"electrons_per_atom": 3.9, "centre_eV": -3.26, "lower_mark_eV": -4.4, "upper_mark_eV": -1.8}}, "states_at_the_fermi_level_per_eV_per_atom": 0.31, "mean_states_per_eV_per_atom_in_ranges_from_the_fermi_level": {"−1.5 to 0 eV": 0.76, "−0.3 to 0 eV": 0.29, "0 to 0.3 eV": 0.64, "0 to 1.5 eV": 0.98}, "shares_at_the_fermi_level_percent": {"Y 4d": 83, "Mn 3d": 4, "Sb 5p": 3, "the rest": 9}, "states_at_the_fermi_level_per_eV_per_atom_of_its_element": {"Y 4d": 0.39, "Mn 3d": 0.12, "Sb 5s": 0.002, "Sb 5p": 0.043}}, "structure": {"cell": {"a": 8.151, "c": 4.367}, "sites": [["Y", "3f", 0.4065, 0, 0], ["Y", "3g", 0.7585, 0, 0.5], ["Mn", "1a", 0, 0, 0], ["Sb", "2d", "1/3", "2/3", 0.5]], "relaxed_in": "r²SCAN+rVV10", "starting_structure": "a calculated one from the Open Quantum Materials Database"}, "ground_state": {"method": "r²SCAN+rVV10", "program": "our DFT code", "energy_above_hull_meV_per_atom": 0, "magnetic_order": "ferrimagnetic"}, "notes_on_the_results": {"notes": ["Within 1.5 eV of the Fermi level the density of states, per eV and atom and averaged over about 0.1 eV, is highest (1.34) at +0.60 eV. Within 1.5 eV of the Fermi level it is lowest (0.29) at −0.15 eV."]}, "run_times": {"this_property": ["Our DFT code, r²SCAN+rVV10 single point with density of states (9 atoms, 200 k-points, 1,500-point k-mesh for the density of states, spin-polarised): 73 s on 16 vCPUs (AMD EPYC)."]}}